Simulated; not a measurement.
{"formula": "RbBiGeS4", "space_group": "P2_1/c", "property": "spin–orbit splittings at the band edges", "method": {"name": "r²SCAN with spin–orbit coupling", "program": "dft", "known_error": "In our tests on 11 semiconductors with no atom heavier than tellurium, r²SCAN's split-off energies were typically 5% under the measured ones (in Carrier and Wei, arXiv:cond-mat/0403409), while its gaps are usually too narrow, and its spin splittings have had only one test against measurement (Sakano et al., arXiv:1205.3005)."}, "notes": ["The bands, and so the gap, were made self-consistent with spin–orbit coupling, with no atom moved.", "The crystal has an inversion, which with time reversal keeps every level twofold, so no band's spins are split.", "Coordinates of k are in the reciprocal axes of the conventional cell.", "The remaining notes are on the crystal's structure and ground state.", "Without spin–orbit coupling, the gap in r²SCAN+rVV10 of a compound of Pb, Bi or Po can be far wider than the real one, as it is in PbTe and Bi₂Te₃.", "With spin–orbit coupling a gap in r²SCAN+rVV10 is usually too narrow, so it needn't be nearer the real one than the gap without."], "values": {"r²SCAN_gap_without_the_coupling_eV": 2.13, "r²SCAN_gap_with_the_coupling_eV": 1.76, "valence_top_at": "near k = (0.21, 0.17, −0.42)", "conduction_bottom_at": "zone-boundary point k = (0.5, 0, 0)", "valence_spin_splitting_meV": 0, "valence_spin_splitting_coefficient_α_eV_Å": 0, "conduction_spin_splitting_meV": 0, "conduction_spin_splitting_coefficient_α_eV_Å": 0}, "measured": ["Measured on RbBiGeS4 (monoclinic): band gap 2.23 eV."], "structure": {"cell": {"a": 6.57, "b": 6.784, "c": 17.804, "beta": 108.32}, "sites": [["Rb", "4e", 0.225, 0.2505, 0.466], ["Bi", "4e", 0.2626, 0.2052, 0.2205], ["Ge", "4e", 0.2936, 0.7306, 0.8413], ["S", "4e", 0.0859, 0.7527, 0.4167], ["S", "4e", 0.0858, 0.6734, 0.7174], ["S", "4e", 0.4735, 0.5124, 0.1355], ["S", "4e", 0.5025, 0.0037, 0.1445]], "relaxed_in": "r²SCAN+rVV10", "starting_structure": "a measured one from the Crystallography Open Database"}, "ground_state": {"method": "r²SCAN+rVV10", "program": "dft", "energy_above_hull_meV_per_atom": 0, "magnetic_order": "none"}, "notes_on_the_results": {"notes": ["Without the coupling, neither edge is a threefold level that lies clear of the other bands, so no split-off energy is given."]}, "run_times": {"this_property": ["r²SCAN single point (28 atoms, 12 k-points): 12 s on 4 vCPUs (AMD EPYC).", "r²SCAN single point (28 atoms, 60 k-points): 11 s on 16 vCPUs (AMD EPYC).", "r²SCAN single point with band energies, 3 runs (28 atoms, 12 k-points): from 12 s (bands at 15 k-points) to 27 s (bands at 58 k-points) on 16 vCPUs (Intel Xeon), summing to 54 s.", "r²SCAN+SOC single point with band energies (28 atoms, 12 k-points, with a search for the band edges over many further k-points): 38 s on 16 vCPUs (AMD EPYC).", "Together these used 28 vCPU-minutes."]}}